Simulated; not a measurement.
{"series": "Ions by the loss of X from Si(OH)2X2, in the gas", "what_changes": "the ligand X", "about": "These values are gathered from the members' own records, and the series may have further members that aren't given here. A pair of members is compared in the methods that have both. The methods disagree on it if two put it in opposite orders, each by more than any stated margin, and it's otherwise too close to tell if one is within that margin. Signs are counted likewise. A percentage is null where the mean size is within the margin. Agreement between methods doesn't show that they're right.", "quantities": [{"quantity": "the threshold at 0 K of dissociative attachment, with the electron on what is lost, in eV", "methods_and_checks": ["A threshold is the least energy that an electron has to bring for the parts at rest, with no barrier or resonance calculated, and a negative one means that the step gives out energy. Single points in PySCF, in a triple-zeta basis with diffuse functions (quadruple zeta for CCSD(T)), on ωB97X-D3(BJ) structures, with a shared spin–orbit shift and, unless the value is vertical, zero-point energy. A member may never have been made. Each ion has the lowest form that any start reached. Other isomers weren't searched for, and may lie lower. Thresholds of attachment aren't checked against measurements."], "members": [{"member": "e⁻ + SiH2(OH)2 → SiH(OH)2 + H⁻ (X = H)", "ωB97M-V": 3.28, "PBE0-D3(BJ)": 3.22, "r²SCAN-D4": 3.12, "B2GP-PLYP-D3(BJ)": 3.44, "CCSD(T)": 3.33}, {"member": "e⁻ + SiMe2(OH)2 → SiMe(OH)2 + CH3⁻ (X = Me)", "ωB97M-V": 4.07, "PBE0-D3(BJ)": 3.97, "r²SCAN-D4": 3.85, "B2GP-PLYP-D3(BJ)": 4.01, "CCSD(T)": 4.01}, {"member": "e⁻ + SiF2(OH)2 → SiF(OH)2 + F⁻ (X = F)", "ωB97M-V": 3.73, "PBE0-D3(BJ)": 3.55, "r²SCAN-D4": 3.57, "B2GP-PLYP-D3(BJ)": 3.63, "CCSD(T)": 3.76}, {"member": "e⁻ + SiCl2(OH)2 → SiCl(OH)2 + Cl⁻ (X = Cl)", "ωB97M-V": 1.41, "PBE0-D3(BJ)": 1.29, "r²SCAN-D4": 1.22, "B2GP-PLYP-D3(BJ)": 1.34, "CCSD(T)": 1.41}, {"member": "e⁻ + Si(OH)2(OMe)2 → Si(OH)2(OMe) + OCH3⁻ (X = OMe, methoxo)", "ωB97M-V": 3.87, "PBE0-D3(BJ)": 3.63, "r²SCAN-D4": 3.56, "B2GP-PLYP-D3(BJ)": 3.8, "CCSD(T)": 3.87}, {"member": "e⁻ + Si(OH)2(OEt)2 → Si(OH)2(OEt) + OEt⁻ (X = OEt, ethoxo)", "ωB97M-V": 3.77, "PBE0-D3(BJ)": 3.52, "r²SCAN-D4": 3.43, "B2GP-PLYP-D3(BJ)": 3.68, "CCSD(T)": 3.75}], "agreement": {"margin": 0.05, "all methods": {"on_each_member's_sign": {"agree": 6, "disagree": 0}, "on_each_pair's_order": {"agree": 13, "disagree": 0, "too_close_to_tell": 2}}, "PBE0-D3(BJ) against ωB97M-V": {"on_each_member's_sign": {"agree": 6, "disagree": 0}, "on_each_pair's_order": {"agree": 14, "disagree": 0, "too_close_to_tell": 1}, "mean_difference": -0.158, "mean_absolute_difference_as_percent_of_the_mean_size": 4.7, "mean_absolute_difference_in_changes_between_members_as_percent_of_their_mean_size": 9.5}, "r²SCAN-D4 against ωB97M-V": {"on_each_member's_sign": {"agree": 6, "disagree": 0}, "on_each_pair's_order": {"agree": 13, "disagree": 0, "too_close_to_tell": 2}, "mean_difference": -0.23, "mean_absolute_difference_as_percent_of_the_mean_size": 6.9, "mean_absolute_difference_in_changes_between_members_as_percent_of_their_mean_size": 9.1}, "B2GP-PLYP-D3(BJ) against ωB97M-V": {"on_each_member's_sign": {"agree": 6, "disagree": 0}, "on_each_pair's_order": {"agree": 14, "disagree": 0, "too_close_to_tell": 1}, "mean_difference": -0.0383, "mean_absolute_difference_as_percent_of_the_mean_size": 2.7, "mean_absolute_difference_in_changes_between_members_as_percent_of_their_mean_size": 9.2}, "CCSD(T) against ωB97M-V": {"on_each_member's_sign": {"agree": 6, "disagree": 0}, "on_each_pair's_order": {"agree": 14, "disagree": 0, "too_close_to_tell": 1}, "mean_difference": 0.0, "mean_absolute_difference_as_percent_of_the_mean_size": 0.8, "mean_absolute_difference_in_changes_between_members_as_percent_of_their_mean_size": 4.6}}}, {"quantity": "the threshold at 0 K of dissociative ionisation, in eV", "methods_and_checks": ["A threshold is the least energy that an electron has to bring for the parts at rest, with no barrier or resonance calculated, and a negative one means that the step gives out energy. Single points in PySCF, in a triple-zeta basis with diffuse functions (quadruple zeta for CCSD(T)), on ωB97X-D3(BJ) structures, with a shared spin–orbit shift and, unless the value is vertical, zero-point energy. A member may never have been made. Each ion has the lowest form that any start reached. Other isomers weren't searched for, and may lie lower. The check that follows covers only the members that are marked as within it. On 16 measured thresholds of dissociative ionisation (of halomethanes, three hydrides and three carbonyls), ωB97M-V is off by a mean of 0.25 eV (2.1%), which passes the limit of 3% that was set beforehand, as do its trends."], "members": [{"member": "e⁻ + SiH2(OH)2 → SiH(OH)2⁺ + H + 2 e⁻ (X = H)", "ωB97M-V": 10.76, "PBE0-D3(BJ)": 10.75, "r²SCAN-D4": 10.79, "B2GP-PLYP-D3(BJ)": 10.73, "CCSD(T)": 10.87}, {"member": "e⁻ + SiMe2(OH)2 → SiMe(OH)2⁺ + CH3 + 2 e⁻ (X = Me)", "ωB97M-V": 10.31, "PBE0-D3(BJ)": 10.29, "r²SCAN-D4": 10.16, "B2GP-PLYP-D3(BJ)": 10.24, "CCSD(T)": 10.39}, {"member": "e⁻ + SiF2(OH)2 → SiF(OH)2⁺ + F + 2 e⁻ (X = F)", "ωB97M-V": 14.38, "PBE0-D3(BJ)": 14.31, "r²SCAN-D4": 14.42, "B2GP-PLYP-D3(BJ)": 14.38, "CCSD(T)": 14.52}, {"member": "e⁻ + SiCl2(OH)2 → SiCl(OH)2⁺ + Cl + 2 e⁻ (X = Cl)", "ωB97M-V": 12.02, "PBE0-D3(BJ)": 12.05, "r²SCAN-D4": 12.08, "B2GP-PLYP-D3(BJ)": 11.95, "CCSD(T)": 12.06}, {"member": "e⁻ + Si(OH)2(OMe)2 → Si(OH)2(OMe)⁺ + OCH3 + 2 e⁻ (X = OMe, methoxo)", "ωB97M-V": 11.69, "PBE0-D3(BJ)": 11.57, "r²SCAN-D4": 11.56, "B2GP-PLYP-D3(BJ)": 11.71, "CCSD(T)": 11.86}, {"member": "e⁻ + Si(OH)2(OEt)2 → Si(OH)2(OEt)⁺ + OEt + 2 e⁻ (X = OEt, ethoxo)", "note": "OEt keeps 1 imaginary mode, of up to 64i cm⁻¹, which pushing the atoms that way didn't remove.", "ωB97M-V": 11.56, "PBE0-D3(BJ)": 11.43, "r²SCAN-D4": 11.42, "B2GP-PLYP-D3(BJ)": 11.59, "CCSD(T)": 11.75}], "agreement": {"margin": 0.05, "all methods": {"on_each_member's_sign": {"agree": 6, "disagree": 0}, "on_each_pair's_order": {"agree": 15, "disagree": 0}}, "PBE0-D3(BJ) against ωB97M-V": {"on_each_member's_sign": {"agree": 6, "disagree": 0}, "on_each_pair's_order": {"agree": 15, "disagree": 0}, "mean_difference": -0.0533, "mean_absolute_difference_as_percent_of_the_mean_size": 0.5, "mean_absolute_difference_in_changes_between_members_as_percent_of_their_mean_size": 4.9}, "r²SCAN-D4 against ωB97M-V": {"on_each_member's_sign": {"agree": 6, "disagree": 0}, "on_each_pair's_order": {"agree": 15, "disagree": 0}, "mean_difference": -0.0483, "mean_absolute_difference_as_percent_of_the_mean_size": 0.8, "mean_absolute_difference_in_changes_between_members_as_percent_of_their_mean_size": 7.2}, "B2GP-PLYP-D3(BJ) against ωB97M-V": {"on_each_member's_sign": {"agree": 6, "disagree": 0}, "on_each_pair's_order": {"agree": 15, "disagree": 0}, "mean_difference": -0.02, "mean_absolute_difference_as_percent_of_the_mean_size": 0.3, "mean_absolute_difference_in_changes_between_members_as_percent_of_their_mean_size": 3.3}, "CCSD(T) against ωB97M-V": {"on_each_member's_sign": {"agree": 6, "disagree": 0}, "on_each_pair's_order": {"agree": 15, "disagree": 0}, "mean_difference": 0.122, "mean_absolute_difference_as_percent_of_the_mean_size": 1.0, "mean_absolute_difference_in_changes_between_members_as_percent_of_their_mean_size": 4.3}}}, {"quantity": "the threshold at 0 K of dissociative attachment, with the electron on what remains, in eV", "methods_and_checks": ["A threshold is the least energy that an electron has to bring for the parts at rest, with no barrier or resonance calculated, and a negative one means that the step gives out energy. Single points in PySCF, in a triple-zeta basis with diffuse functions (quadruple zeta for CCSD(T)), on ωB97X-D3(BJ) structures, with a shared spin–orbit shift and, unless the value is vertical, zero-point energy. A member may never have been made. Each ion has the lowest form that any start reached. Other isomers weren't searched for, and may lie lower. Thresholds of attachment aren't checked against measurements."], "members": [{"member": "e⁻ + SiH2(OH)2 → SiH(OH)2⁻ + H (X = H)", "ωB97M-V": 2.84, "PBE0-D3(BJ)": 2.81, "r²SCAN-D4": 2.89, "B2GP-PLYP-D3(BJ)": 2.93, "CCSD(T)": 2.91}, {"member": "e⁻ + SiMe2(OH)2 → SiMe(OH)2⁻ + CH3 (X = Me)", "ωB97M-V": 2.99, "PBE0-D3(BJ)": 2.98, "r²SCAN-D4": 2.87, "B2GP-PLYP-D3(BJ)": 2.99, "CCSD(T)": 2.96}, {"member": "e⁻ + SiF2(OH)2 → SiF(OH)2⁻ + F (X = F)", "ωB97M-V": 5.28, "PBE0-D3(BJ)": 5.25, "r²SCAN-D4": 5.45, "B2GP-PLYP-D3(BJ)": 5.42, "CCSD(T)": 5.45}, {"member": "e⁻ + SiCl2(OH)2 → SiCl(OH)2⁻ + Cl (X = Cl)", "ωB97M-V": 2.84, "PBE0-D3(BJ)": 2.92, "r²SCAN-D4": 3.02, "B2GP-PLYP-D3(BJ)": 2.89, "CCSD(T)": 2.89}, {"member": "e⁻ + Si(OH)2(OMe)2 → Si(OH)2(OMe)⁻ + OCH3 (X = OMe, methoxo)", "ωB97M-V": 3.85, "PBE0-D3(BJ)": 3.76, "r²SCAN-D4": 3.79, "B2GP-PLYP-D3(BJ)": 4.03, "CCSD(T)": 4.02}, {"member": "e⁻ + Si(OH)2(OEt)2 → Si(OH)2(OEt)⁻ + OEt (X = OEt, ethoxo)", "note": "OEt keeps 1 imaginary mode, of up to 64i cm⁻¹, which pushing the atoms that way didn't remove.", "ωB97M-V": 3.82, "PBE0-D3(BJ)": 3.72, "r²SCAN-D4": 3.77, "B2GP-PLYP-D3(BJ)": 4.0, "CCSD(T)": 4.0}], "agreement": {"margin": 0.05, "all methods": {"on_each_member's_sign": {"agree": 6, "disagree": 0}, "on_each_pair's_order": {"agree": 11, "disagree": 1, "too_close_to_tell": 3}}, "PBE0-D3(BJ) against ωB97M-V": {"on_each_member's_sign": {"agree": 6, "disagree": 0}, "on_each_pair's_order": {"agree": 13, "disagree": 0, "too_close_to_tell": 2}, "mean_difference": -0.03, "mean_absolute_difference_as_percent_of_the_mean_size": 1.6, "mean_absolute_difference_in_changes_between_members_as_percent_of_their_mean_size": 7.1}, "r²SCAN-D4 against ωB97M-V": {"on_each_member's_sign": {"agree": 6, "disagree": 0}, "on_each_pair's_order": {"agree": 11, "disagree": 1, "too_close_to_tell": 3}, "mean_difference": 0.0283, "mean_absolute_difference_as_percent_of_the_mean_size": 2.9, "mean_absolute_difference_in_changes_between_members_as_percent_of_their_mean_size": 14.3}, "B2GP-PLYP-D3(BJ) against ωB97M-V": {"on_each_member's_sign": {"agree": 6, "disagree": 0}, "on_each_pair's_order": {"agree": 13, "disagree": 0, "too_close_to_tell": 2}, "mean_difference": 0.107, "mean_absolute_difference_as_percent_of_the_mean_size": 3.0, "mean_absolute_difference_in_changes_between_members_as_percent_of_their_mean_size": 8.3}, "CCSD(T) against ωB97M-V": {"on_each_member's_sign": {"agree": 6, "disagree": 0}, "on_each_pair's_order": {"agree": 12, "disagree": 0, "too_close_to_tell": 3}, "mean_difference": 0.102, "mean_absolute_difference_as_percent_of_the_mean_size": 3.1, "mean_absolute_difference_in_changes_between_members_as_percent_of_their_mean_size": 9.4}}}]}